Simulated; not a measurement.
{"material": "amorphous SiO₂/largely crystalline HfO₂ with an oxide layer of Nb, at 3.6×10¹⁴ cations/cm²", "family": "thinner and thicker dipole layers between amorphous silica and largely crystalline hafnia", "design": {"dopant": "Nb", "codopant": null, "share": 50, "cations": 4}, "added_cations_1e14_per_cm2": {"Nb": 3.63}, "method": "Learned potentials made this structure. NEP89 quenched the two films, and PET-MAD relaxed them, and then, with every mass set to 25 u, melted the middle of the stack at 5000 K, held it at 3200 K for 4.5 ps, cooled it to 1400 K in 9 ps and then to 100 K, and relaxed it. r²SCAN at 500 eV (PAW, Γ point, dipole correction) then relaxed it for up to 12 steps, towards 0.12 eV/Å. Atoms tagged 0 stayed where the potentials put them, and those tagged 2 moved as one body. The undoped stacks' and crystalline oxides' values were calculated beforehand in the DFT code, with the same PAW files. A threshold shift is the vacuum step of a blank, which is the same stack with a layer of HfO₂, less this stack's. The blank's layer has as many cations as this one. What HSE06 adds to the blank is taken from a blank with eight. No cell was tested for whether bonds still join the silica to the hafnia.", "check_against_measurements": "At this dose the method failed its check. With La, Al and Y, mean shifts from the blank were 0.165 V off, where predicting no shift gives 0.166, though the three came out in the measured order. From the stack with no layer, which wasn't the check's zero, they were 0.05 V off. The measured values were interpolated or scaled from other doses, and the other elements and quantities are unchecked at this one. No measured shift was compared for Nb.", "limits": "There is no silicon channel, gate metal or fixed charge, and the layer was put at the interface by hand. The potentials have no explicit long-range electrostatics. PET-MAD's energies favour large dipoles more than r²SCAN's do, so it probably exaggerates differences between layers. The slab's free faces can set its gap. The melt's height is fixed by an assumed volume for each oxide, which the added thickness mostly repeats.", "note": "This is one small glass. Its step scatters from glass to glass by 0.6 to 1.2 V, depending on the layer, so only the mean of many is a prediction. A state's shares are as the DFT code divides it among the atoms, and another division would give other shares.", "zero_of_the_shifts": "The blank only adds HfO₂ to HfO₂, which should shift nothing, yet its vacuum step lies 0.21 ± 0.05 V from that of the stack with no layer, for an unknown cause. So the zero of these shifts is unsure by about that much, and those from the blank were mostly more negative than the measured ones.", "threshold_shift_of_all_cells_V": {"mean": -0.245, "standard_error": 0.067, "cells": 128, "mean_from_the_stack_with_no_layer": -0.032}, "r2SCAN": {"vacuum_step_hafnia_less_silica_eV": -1.688, "slab_gap_eV": 3.382, "highest_filled_state_shares": {"O": 0.95, "Si": 0.0, "Hf": 0.04, "Nb": 0.01}, "lowest_empty_state_shares": {"O": 0.31, "Si": 0.0, "Hf": 0.07, "Nb": 0.62}, "threshold_shift_V": -0.149, "largest_force_left_eV_per_angstrom": 0.106, "dopants": {"Nb": {"effective_coordination_number": 5.13, "oxygen_bond_angstrom": 1.95, "share_of_its_oxygens_on_Si": 0.21, "share_of_its_oxygens_on_Hf": 0.74}}, "Si_O_Si_bridges": 45, "oxygens_on_one_Si": 6, "O_O_bonds": 0}, "structure_from_the_learned_potentials": {"cell_angstrom": [10.5, 10.5, 28.0], "elements": "O Si Si O O Si Si O O Si O O O O O O Si Si O O O O O Si O O O O O Si O O Si Si Si O O O O O Si O Si O O Si O Si O O O O O O Si Si Si O Si O Si O O O O O Si Si Si O O O O O O O Hf O O Hf Hf O Hf O Hf O O Hf O O O Hf O O Hf O Hf O O Hf O O O O Hf O O O Hf Hf O O O Hf O Hf O Hf O O O Hf O Hf O Hf O O O Hf O O Hf O O Hf O Hf O O O Hf O O Nb O O O O O Nb Nb O O Nb O O O", "tags": "01110110100100100000110011110000010110001101001101000110001101001101100012212112121121211212222111121122221221122221211121122112121112212211212211111111111111", "positions_angstrom": [[3.617, 1.126, 7.339], [0.204, 1.891, 11.466], [8.096, 0.702, 11.906], [8.105, 0.774, 10.273], [2.63, 7.328, 5.513], [7.808, 6.699, 11.258], [3.12, 1.281, 11.413], [6.095, 4.151, 5.75], [9.461, 10.004, 18.431], [1.507, 3.139, 6.135], [9.418, 0.23, 5.966], [1.248, 7.962, 9.652], [2.141, 4.634, 5.896], [0.182, 6.115, 5.958], [6.052, 3.07, 10.22], [10.441, 2.784, 5.803], [6.279, 2.517, 5.94], [1.749, 6.162, 6.289], [7.219, 9.412, 6.818], [8.988, 1.961, 7.889], [3.492, 10.31, 11.939], [9.582, 1.21, 12.457], [2.459, 2.173, 5.239], [8.832, 9.543, 6.919], [3.761, 4.907, 17.839], [4.274, 8.145, 10.992], [7.56, 7.254, 12.741], [2.375, 8.092, 12.972], [9.32, 8.074, 6.523], [2.61, 7.685, 8.608], [4.846, 8.746, 6.279], [6.202, 2.205, 7.539], [6.778, 5.261, 6.74], [8.199, 8.504, 13.558], [9.443, 6.507, 6.894], [0.075, 1.277, 9.964], [6.856, 1.634, 12.311], [1.699, 2.822, 7.73], [9.465, 6.393, 8.526], [7.808, 2.2, 5.488], [9.923, 4.915, 11.836], [6.352, 6.549, 10.535], [3.26, 8.761, 6.056], [0.341, 5.91, 10.93], [5.09, 1.649, 5.223], [9.194, 1.832, 6.264], [2.97, 1.508, 9.802], [3.722, 8.77, 12.386], [9.324, 9.931, 8.418], [8.989, 7.651, 10.583], [3.969, 6.852, 8.922], [2.619, 8.9, 7.534], [6.53, 4.688, 8.24], [9.983, 5.064, 13.472], [5.799, 2.769, 11.824], [3.077, 2.262, 8.366], [6.088, 8.315, 7.186], [6.265, 6.781, 6.695], [10.35, 7.037, 9.837], [1.671, 1.632, 12.059], [3.602, 1.123, 5.708], [4.26, 2.274, 11.95], [8.343, 5.433, 6.395], [1.749, 6.509, 7.896], [7.919, 9.774, 12.58], [4.436, 3.417, 15.695], [5.746, 3.326, 8.617], [9.242, 0.891, 9.118], [5.182, 7.442, 9.882], [5.972, 8.356, 8.818], [3.092, 10.142, 5.206], [4.138, 3.494, 8.466], [7.082, 1.006, 17.224], [0.27, 8.015, 20.771], [0.319, 9.766, 22.726], [1.49, 10.098, 14.726], [1.685, 9.765, 21.251], [4.213, 9.877, 18.914], [6.776, 2.728, 19.111], [6.934, 2.758, 21.269], [0.14, 8.226, 18.501], [5.522, 1.013, 20.781], [3.148, 2.845, 17.249], [3.51, 7.651, 18.095], [9.526, 4.509, 22.361], [1.373, 8.284, 16.801], [8.378, 9.762, 22.791], [0.227, 4.33, 18.548], [1.519, 1.014, 16.999], [8.045, 4.508, 20.982], [7.31, 8.606, 14.917], [6.934, 6.259, 21.269], [3.12, 9.763, 22.785], [8.38, 6.262, 22.791], [1.685, 2.764, 21.248], [6.732, 9.691, 19.089], [5.353, 8.098, 18.75], [1.117, 6.2, 15.297], [9.266, 10.148, 15.609], [6.937, 9.76, 21.265], [1.452, 9.841, 19.059], [3.782, 6.65, 15.487], [5.564, 2.758, 22.742], [5.518, 4.508, 20.783], [1.684, 6.265, 21.251], [2.8, 8.015, 20.967], [9.329, 2.9, 18.912], [8.048, 8.01, 20.978], [9.524, 8.011, 22.361], [5.503, 4.456, 18.712], [6.304, 6.278, 19.166], [5.52, 8.004, 20.782], [8.378, 2.758, 22.794], [9.526, 1.011, 22.36], [5.564, 6.256, 22.742], [1.101, 8.197, 14.481], [0.268, 4.513, 20.769], [5.482, 0.961, 18.617], [4.3, 2.706, 18.866], [10.391, 3.45, 11.416], [0.321, 2.764, 22.726], [0.196, 0.938, 15.297], [1.504, 2.808, 19.031], [4.267, 4.512, 22.363], [5.563, 9.76, 22.732], [2.909, 9.806, 17.362], [9.791, 8.205, 13.762], [2.802, 1.012, 20.965], [6.161, 5.902, 15.028], [4.267, 8.011, 22.363], [1.012, 6.257, 18.804], [6.229, 8.17, 16.968], [0.124, 1.11, 18.601], [2.798, 4.517, 20.967], [0.32, 6.262, 22.727], [2.534, 6.295, 16.97], [0.273, 1.018, 20.769], [4.268, 1.011, 22.362], [4.936, 8.487, 13.438], [9.666, 1.829, 16.856], [8.051, 1.01, 20.974], [8.02, 9.33, 16.947], [3.121, 2.763, 22.778], [3.121, 6.265, 22.782], [7.962, 2.709, 17.305], [9.497, 4.56, 16.807], [1.523, 4.264, 16.861], [9.067, 7.727, 17.481], [4.101, 9.155, 15.87], [8.391, 5.184, 11.375], [5.256, 7.847, 15.204], [0.084, 4.578, 15.244], [4.072, 1.032, 17.069], [5.933, 3.868, 13.031], [6.061, 4.086, 14.978], [6.654, 4.206, 17.114], [7.672, 3.022, 15.333], [0.599, 2.89, 14.718]]}, "structure_after_r2SCAN": {"cell_angstrom": [10.5, 10.5, 28.0], "elements": "O Si Si O O Si Si O O Si O O O O O O Si Si O O O O O Si O O O O O Si O O Si Si Si O O O O O Si O Si O O Si O Si O O O O O O Si Si Si O Si O Si O O O O O Si Si Si O O O O O O O Hf O O Hf Hf O Hf O Hf O O Hf O O O Hf O O Hf O Hf O O Hf O O O O Hf O O O Hf Hf O O O Hf O Hf O Hf O O O Hf O Hf O Hf O O O Hf O O Hf O O Hf O Hf O O O Hf O O Nb O O O O O Nb Nb O O Nb O O O", "tags": "01110110100100100000110011110000010110001101001101000110001101001101100012212112121121211212222111121122221221122221211121122112121112212211212211111111111111", "positions_angstrom": [[3.617, 1.126, 7.339], [0.182, 1.968, 11.399], [8.057, 0.858, 11.851], [8.092, 0.949, 10.23], [2.63, 7.328, 5.513], [7.788, 6.777, 11.176], [3.11, 1.465, 11.419], [6.095, 4.151, 5.75], [9.48, 10.372, 18.13], [1.507, 3.139, 6.135], [9.418, 0.23, 5.966], [1.243, 8.019, 9.612], [2.141, 4.634, 5.896], [0.182, 6.115, 5.958], [6.076, 3.073, 10.186], [10.441, 2.784, 5.803], [6.279, 2.517, 5.94], [1.749, 6.162, 6.289], [7.219, 9.412, 6.818], [8.988, 1.961, 7.889], [3.547, 10.532, 11.949], [9.561, 1.34, 12.45], [2.459, 2.173, 5.239], [8.832, 9.543, 6.919], [3.765, 5.274, 17.534], [4.169, 8.375, 10.8], [7.638, 7.328, 12.672], [2.412, 8.294, 12.826], [9.32, 8.074, 6.523], [2.61, 7.685, 8.608], [4.846, 8.746, 6.279], [6.202, 2.205, 7.539], [6.778, 5.261, 6.74], [8.23, 8.664, 13.36], [9.443, 6.507, 6.894], [0.092, 1.231, 9.959], [6.828, 1.774, 12.322], [1.699, 2.822, 7.73], [9.465, 6.393, 8.526], [7.808, 2.2, 5.488], [9.866, 4.979, 11.656], [6.264, 6.638, 10.603], [3.26, 8.761, 6.056], [0.35, 5.959, 10.83], [5.09, 1.649, 5.223], [9.194, 1.832, 6.264], [2.95, 1.566, 9.811], [3.747, 8.969, 12.245], [9.324, 9.931, 8.418], [8.975, 7.726, 10.505], [3.969, 6.852, 8.922], [2.619, 8.9, 7.534], [6.53, 4.688, 8.24], [9.892, 5.248, 13.263], [5.788, 2.905, 11.778], [3.077, 2.262, 8.366], [6.088, 8.315, 7.186], [6.265, 6.781, 6.695], [10.346, 7.105, 9.781], [1.641, 1.794, 12.04], [3.602, 1.123, 5.708], [4.225, 2.501, 11.933], [8.343, 5.433, 6.395], [1.749, 6.509, 7.896], [7.879, 9.872, 12.345], [4.456, 3.788, 15.405], [5.746, 3.326, 8.617], [9.249, 0.901, 9.101], [5.137, 7.504, 9.87], [5.972, 8.356, 8.818], [3.092, 10.142, 5.206], [4.138, 3.494, 8.466], [7.104, 1.39, 16.89], [0.281, 8.419, 20.426], [0.33, 10.17, 22.381], [1.516, 10.426, 14.452], [1.696, 10.168, 20.906], [4.223, 10.278, 18.549], [6.807, 3.13, 18.774], [6.944, 3.161, 20.924], [0.169, 8.607, 18.195], [5.533, 1.416, 20.436], [3.147, 3.212, 16.93], [3.494, 8.02, 17.798], [9.536, 4.912, 22.016], [1.381, 8.638, 16.484], [8.388, 10.166, 22.446], [0.234, 4.703, 18.25], [1.529, 1.383, 16.654], [8.056, 4.911, 20.638], [7.36, 8.877, 14.707], [6.944, 6.662, 20.924], [3.131, 10.166, 22.44], [8.39, 6.666, 22.446], [1.695, 3.167, 20.903], [6.74, 10.082, 18.75], [5.319, 8.49, 18.436], [1.078, 6.516, 15.036], [9.309, 10.455, 15.341], [6.948, 10.163, 20.92], [1.477, 10.231, 18.72], [3.751, 7.002, 15.195], [5.574, 3.162, 22.397], [5.529, 4.911, 20.438], [1.694, 6.668, 20.906], [2.81, 8.418, 20.622], [9.36, 3.234, 18.608], [8.059, 8.413, 20.633], [9.534, 8.414, 22.016], [5.516, 4.853, 18.372], [6.306, 6.669, 18.836], [5.53, 8.407, 20.437], [8.389, 3.161, 22.45], [9.536, 1.415, 22.015], [5.575, 6.66, 22.397], [1.108, 8.515, 14.278], [0.279, 4.917, 20.425], [5.495, 1.352, 18.262], [4.33, 3.082, 18.522], [10.304, 3.503, 11.246], [0.332, 3.167, 22.382], [0.187, 1.264, 14.922], [1.526, 3.18, 18.71], [4.277, 4.915, 22.018], [5.574, 10.164, 22.387], [2.916, 10.207, 16.989], [9.827, 8.461, 13.525], [2.813, 1.416, 20.62], [6.15, 6.254, 14.776], [4.278, 8.414, 22.018], [1.034, 6.638, 18.504], [6.246, 8.505, 16.698], [0.146, 1.48, 18.25], [2.809, 4.92, 20.622], [0.33, 6.666, 22.383], [2.533, 6.647, 16.682], [0.284, 1.421, 20.424], [4.279, 1.414, 22.017], [5.051, 8.68, 13.166], [9.686, 2.186, 16.509], [8.061, 1.414, 20.63], [8.038, 9.662, 16.675], [3.132, 3.167, 22.433], [3.132, 6.669, 22.438], [8.002, 3.08, 16.998], [9.478, 4.908, 16.56], [1.517, 4.622, 16.583], [9.089, 8.069, 17.21], [4.13, 9.498, 15.56], [8.345, 5.251, 11.18], [5.288, 8.134, 14.965], [0.079, 4.883, 14.999], [4.091, 1.42, 16.713], [5.969, 4.135, 12.819], [6.087, 4.434, 14.731], [6.687, 4.589, 16.797], [7.718, 3.391, 15.03], [0.682, 3.235, 14.464]]}, "run_times": ["melt and quench of 2 cells with the learned potential PET-MAD, 64 runs (158 atoms): 1,985 to 5,702 s each on 4 vCPUs (AMD EPYC, Intel Xeon).", "r²SCAN relaxation, 128 runs (158 atoms): 85 to 743 s each on 16 vCPUs (AMD EPYC, Intel Xeon).", "HSE06 single point, 4 runs (158 atoms): 402 to 542 s each on 16 vCPUs (AMD EPYC)."]}